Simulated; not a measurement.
{"material": "amorphous W₆₂Ta₂₇Ni₁₁", "nominal_atomic_percent": {"Ni": 11.0, "Ta": 27.0, "W": 62.0}, "how_its_cells_were_made": "The learned potential PET-MAD-S 1.6 cooled 6 melts of about 100 atoms (starting temperature 3000 to 3600 K) at 24 to 210 K/ps, with its pressure corrected to DFT's, to 45% of their starting temperature, and then to 300 K in a few ps. VASP, in r²SCAN at one k-point, without spin, then relaxed each glass's atoms and volume at 0 K. So fast a quench leaves more disorder than a real glass has, and the composition may really crystallise or unmix.", "cell": "Number 6 of 6. One cell's values scatter about the glass's.", "atoms_in_the_cell": {"Ni": 11, "Ta": 28, "W": 64}, "structure": {"method": "A learned potential's quench, relaxed in r²SCAN by VASP.", "cubic_cell_side_angstrom": 11.911, "positions_angstrom": {"Ni": [[11.75, 0.23, 3.28], [5.93, 2.87, 7.05], [0.62, 8.5, 6.03], [2.04, 0.3, 6.15], [8.76, 5.59, 6.3], [11.27, 3.04, 0.59], [3.61, 5.91, 2.26], [5.18, 9.87, 6.89], [9.15, 6.65, 4.16], [2.4, 2.03, 10.31], [1.04, 5.94, 5.54]], "Ta": [[3.0, 8.11, 9.49], [5.86, 3.78, 2.46], [2.69, 9.76, 6.97], [11.73, 0.99, 10.63], [4.84, 2.84, 9.47], [8.74, 3.21, 1.32], [11.6, 1.7, 5.65], [4.81, 5.77, 9.8], [10.98, 6.84, 7.06], [3.74, 4.27, 7.25], [3.6, 10.9, 2.26], [8.01, 9.56, 10.41], [0.61, 8.35, 11.61], [9.21, 0.25, 6.41], [6.91, 1.54, 4.56], [7.04, 7.54, 5.87], [7.69, 2.54, 8.89], [9.6, 4.93, 8.88], [2.12, 0.94, 3.75], [6.8, 5.18, 8.07], [11.27, 9.6, 2.41], [2.91, 3.48, 2.61], [0.09, 11.75, 7.97], [1.9, 10.95, 9.95], [3.83, 0.48, 8.06], [9.24, 11.38, 3.7], [10.22, 5.4, 11.67], [4.9, 9.05, 4.49]], "W": [[1.17, 5.57, 3.13], [1.74, 10.12, 4.06], [1.08, 11.04, 0.93], [10.84, 10.41, 10.81], [0.18, 3.62, 10.21], [7.54, 10.08, 7.76], [4.5, 8.33, 1.83], [3.17, 9.61, 11.82], [9.56, 2.72, 10.68], [8.53, 7.52, 8.05], [0.37, 4.34, 7.52], [7.13, 4.32, 11.11], [1.7, 2.22, 7.97], [2.95, 6.61, 11.79], [7.7, 6.76, 10.68], [6.11, 4.62, 5.4], [5.57, 6.0, 0.66], [4.01, 3.61, 0.09], [5.89, 6.55, 3.52], [1.76, 1.64, 0.93], [0.49, 6.22, 9.73], [2.49, 4.57, 9.74], [10.56, 5.08, 2.45], [9.23, 0.08, 9.06], [6.01, 7.97, 8.58], [8.22, 4.38, 3.95], [2.1, 6.66, 7.48], [4.51, 7.0, 6.6], [8.76, 10.36, 1.18], [11.44, 7.42, 4.03], [9.71, 7.98, 0.7], [4.73, 1.35, 2.32], [4.73, 10.28, 9.44], [9.54, 9.03, 5.55], [6.45, 0.55, 7.15], [5.34, 8.26, 11.1], [1.16, 4.79, 0.61], [8.12, 8.67, 3.39], [10.91, 4.53, 5.01], [7.01, 8.36, 1.15], [0.57, 8.84, 8.69], [2.65, 7.67, 4.47], [1.81, 8.12, 2.03], [10.27, 7.71, 9.96], [8.52, 0.5, 11.47], [3.63, 5.19, 4.67], [0.18, 2.89, 2.93], [10.48, 0.61, 1.26], [7.56, 0.97, 1.97], [4.42, 11.65, 4.96], [1.72, 3.42, 5.19], [4.26, 2.38, 4.99], [8.75, 3.13, 6.33], [7.09, 10.49, 5.27], [10.59, 2.31, 8.18], [6.41, 0.21, 9.74], [11.57, 10.74, 5.44], [5.94, 10.9, 0.26], [9.7, 2.16, 3.75], [10.2, 9.67, 8.01], [6.2, 2.0, 11.8], [6.37, 10.83, 2.86], [3.89, 0.52, 11.41], [8.02, 5.89, 1.66]]}}, "density": {"method": "The volume that VASP's r²SCAN gave after the learned potential's quench.", "known_error": "Against 31 measured amorphous metals it was 3% high on average, and its root-mean-square error in a change was 9%.", "g_per_cm3": 17.2}, "resistivity": {"method": "Calculated by the Kubo–Greenwood formula, in r²SCAN without spin, by our plane-wave PAW DFT code, at 500 eV on a shifted 3×3×3 mesh. The formula's delta function is broadened to a half-width of 0.1 eV at 1/e of its height. The conductivity is averaged over the axes. The structure is VASP's relaxed one, with no thermal motion, so the temperature enters only by the Fermi function. Spin–orbit coupling, localisation beyond the cell, and a real sample's impurities, voids and surfaces are left out.", "known_error": "It narrowly missed our bar on 93 measured amorphous metals with under 40% of Mn, Fe and Co. It was about 10% low on average, and the root-mean-square error of the logarithm was 26% (32% among films), against 53% for one constant. By a split made afterwards, the 71 that are based on transition metals give 21% against 28%, with 83% of clearly different pairs in the right order, where our bar is 85%. All ten that measure over 300 µΩ cm came out at 0.4 to 0.7 of that. Only one of the 93 held nitrogen, and none was a boride or phosphide of an early transition metal.", "at_300_k_microohm_cm": 138.0, "at_other_broadenings_microohm_cm": {"0.05 eV": 144.0, "0.2 eV": 136.0, "0.4 eV": 134.0}, "notes_on_the_results": {"cautions": ["Among the checked alloys that were calculated at 100 to 200 µΩ cm, one constant did as well as this method (22%), so a small difference from another such alloy may not be real."]}}, "density_of_states": {"method": "Our sums over the same levels, in r²SCAN without spin, by our plane-wave PAW DFT code, each broadened by exp(−x²/s²) with s = 0.15 eV, and counting both spins.", "known_error": "It wasn't checked against measurements. A measured Sommerfeld coefficient is larger than the bare one, by the electrons' coupling to vibrations and spins.", "at_the_fermi_level_per_ev_and_atom": 0.75}, "run_times": ["r²SCAN ground state and Kubo–Greenwood sums in our DFT code (103 atoms): 403 s on 16 vCPUs (AMD EPYC)."]}